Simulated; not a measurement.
{"formula": "Ra4AmO5", "space_group": "I4", "property": "magnetic ground state among collinear orders", "method": {"name": "r²SCAN", "program": "dft", "known_error": "On compounds of Ce, Yb and the actinides in our tests, it told rightly whether a magnet has a net moment or is an antiferromagnet in 29 of 41, and gave moments to 30 of 43 that have no magnetic order."}, "notes": ["The moments are spins alone, and a site's is that within a sphere whose radius is about 0.4 of its atom's shortest bond.", "A label such as O1 counts that element's sites, in the structure's order.", "The values with spin–orbit coupling rest on a further run, with no atom moved and the spins started along c. All the others leave it out.", "Nearly all the compounds of Am and Ra from which the hull is built are copies of like elements' compounds, so a missing competing phase is likelier than usual.", "A partly filled 5f shell has several states in r²SCAN, and a calculation can end in one that is up to 0.1 eV per atom above the lowest, with another gap and another ranking of the magnetic orders. In our tests, r²SCAN's volumes for metals with moments on americium ran from 4 to 15% too large. In our tests against measurement, r²SCAN bound trivalent americium too weakly, by about 0.8 eV for each Am atom, and tetravalent by 0.4. So it can make americium divalent where it really isn't.", "The moments on americium are the spins alone, without the orbital moment. In trivalent americium, the usual kind, the orbital moment cancels the spin, so americium may really have no moment.", "DFT can miss strong correlation in the 5f bands of americium, so the real states at the Fermi level may be quite different.", "Without a U, r²SCAN can turn an insulating oxide or halide with moments into a metal.", "r²SCAN can give a metal moments that are too large, or that the real one lacks, and can choose the wrong order."], "caution": "Some of these results are doubtful; see the notes after them.", "values": {"magnetic_order": "antiferromagnetic", "kind_of_order_is_decided_in_this_method": true, "net_moment_μB_per_formula_unit": 0.0, "site_moments_μB": {"Am": [5.63, -5.63], "O1": [0.05, -0.05]}, "with_spin_orbit": {"sizes_of_spin_moments_μB": {"Am": 5.41}}, "without_it_on_the_same_k_points": {"sizes_of_spin_moments_μB": {"Am": 5.63}}, "list_of_orders": [{"order": "the ground state's order (spins opposed in none of the Am–Am pairs at 5.83 Å and all at 6.83 Å)", "energy_meV_per_magnetic_atom": -4.6}, {"order": "spins opposed in none of the Am–Am pairs at 5.83 Å and half at 6.83 Å", "energy_meV_per_magnetic_atom": -2.7}, {"order": "parallel spins", "energy_meV_per_magnetic_atom": 0}, {"order": "spins opposed in all of the Am–Am pairs at 5.83 Å and half at 6.83 Å", "energy_meV_per_magnetic_atom": 10.5}]}, "structure": {"cell": {"a": 8.731, "c": 5.833}, "sites": [["Ra", "8c", 0.104, 0.2974, 0], ["Am", "2a", 0, 0, 0.4832], ["O", "2a", 0, 0, 0.1043], ["O", "8c", 0.0909, 0.2764, 0.5241]], "relaxed_in": "r²SCAN", "starting_structure": "a guess, made by putting other elements into another crystal's structure, with its cell estimated from like compounds, by learned potentials and a fit to DFT's volumes"}, "ground_state": {"method": "r²SCAN", "program": "dft", "energy_above_hull_meV_per_atom": 32}, "notes_on_the_results": {"notes": ["By their coarse meshes of k-points, the list's energies can be several meV off.", "Spins are parallel out to 5.83 Å, and opposed in all of the Am–Am pairs at 6.83 Å and in none at 8.73 Å. The spins form alternating (100) layers, 4.4 Å apart.", "This is the lowest state found from six collinear starts. The list's distances and energies, per Am, are from rougher runs with fewer k-points, on the structure relaxed from parallel spins. With the full k-points, and relaxed only where that promised a gain, this state lies 4.3 meV per Am below parallel spins. Relaxing this order promised next to no gain, so its structure is the one to which the parallel start relaxed.", "Spin–orbit coupling takes the ground state's density of states at the Fermi level from 0.14 to 0.00 per eV per atom."]}}